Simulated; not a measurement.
{"formula": "Na2Sb5O3(SCN)2F9", "space_group": "P-1", "property": "orbital make-up of the electronic states", "method": {"name": "r²SCAN+rVV10, with Löwdin's projections of the states", "program": "our DFT code", "known_error": "In our tests on 61 crystals, our DFT code and VASP agreed within 0.05 eV on a centre and 1 point on a share nine times in ten, but another choice of orbitals often changes a share by 10 to 60% of itself, and typically moves a centre by 0.1 eV, or by 0.3 for an early metal's d and 0.7 for a metal's p."}, "notes": ["Our DFT code projects the states on free atoms' orbitals, made orthogonal by Löwdin's method, and our own script averages over energy, so counts and shares are approximate.", "A shell's centre is the mean energy of the middle 80% of its filled states, over all its element's atoms, and its marks are the means around their 10% and 90% points. Its count includes its share of the bonds, so a formally empty shell has one too.", "What a shell has below the lowest energy that is counted, as in the 2s bands of N, O and F, is left out, so its count can be short.", "Energies are from the valence-band top, and states are counted down to −12 eV, or −17 for Sb 5s. A shell may have gaps between its marks, so its centre is a mean and needn't be a level. Weight in a distant band can pull a mark far out, and the centre too.", "The shares of the highest filled and the lowest empty state are means over any states that are degenerate with them. Those within 0.3 eV can differ, since a flatter band nearby can outweigh that state.", "The rest of the states lies in shells that aren't named, such as most elements' outer s, or in no orbital, as between the atoms. Most metals' empty p shells aren't projected on, so their neighbours' counts and shares take in part of that weight.", "These states are calculated without spin–orbit coupling, which would split Sb 5p.", "The remaining notes are on the crystal's structure and ground state.", "The gap in r²SCAN+rVV10 is typically 20 to 30% too narrow, by our tests."], "structure": {"cell": {"a": 6.926, "b": 9.351, "c": 13.028, "alpha": 74.77, "beta": 79.04, "gamma": 82.22}, "sites": [["Na", "2i", 0.1129, 0.2783, 0.0329], ["Na", "2i", 0.3287, 0.8536, 0.0777], ["Sb", "2i", 0.0339, 0.4325, 0.7655], ["Sb", "2i", 0.2273, 0.0785, 0.2945], ["Sb", "2i", 0.295, 0.0458, 0.7733], ["Sb", "2i", 0.4446, 0.6419, 0.882], ["Sb", "2i", 0.4528, 0.6566, 0.3576], ["C", "2i", 0.0426, 0.286, 0.5458], ["C", "2i", 0.2618, 0.7361, 0.6243], ["O", "2i", 0.2732, 0.2998, 0.7311], ["O", "2i", 0.4419, 0.8779, 0.3052], ["O", "2i", 0.5056, 0.8598, 0.7728], ["N", "2i", 0.0994, 0.7282, 0.3868], ["N", "2i", 0.2661, 0.6069, 0.6669], ["S", "2i", 0.2631, 0.9104, 0.566], ["S", "2i", 0.2452, 0.3019, 0.46], ["F", "2i", 0.0275, 0.7594, 0.1196], ["F", "2i", 0.1298, 0.4766, 0.8858], ["F", "2i", 0.1494, 0.2889, 0.205], ["F", "2i", 0.1809, 0.0298, 0.162], ["F", "2i", 0.1983, 0.7801, 0.9029], ["F", "2i", 0.3059, 0.5367, 0.0344], ["F", "2i", 0.3633, 0.0523, 0.913], ["F", "2i", 0.3832, 0.6435, 0.222], ["F", "2i", 0.4473, 0.2642, 0.0246]], "relaxed_in": "r²SCAN+rVV10", "starting_structure": "a calculated one from the Materials Project"}, "values": {"filled_shells": {"Sb 5s": {"electrons_per_atom": 1.6, "centre_eV": -6.31, "lower_mark_eV": -9.8, "upper_mark_eV": -1.0}, "Sb 5p": {"electrons_per_atom": 1.4, "centre_eV": -4.36, "lower_mark_eV": -6.5, "upper_mark_eV": -1.2}, "C 2p": {"electrons_per_atom": 2.1, "centre_eV": -4.31, "lower_mark_eV": -5.6, "upper_mark_eV": -3.1}, "O 2p": {"electrons_per_atom": 5.0, "centre_eV": -3.76, "lower_mark_eV": -8.0, "upper_mark_eV": -1.6}, "N 2p": {"electrons_per_atom": 3.8, "centre_eV": -3.69, "lower_mark_eV": -6.8, "upper_mark_eV": -0.5}, "S 3p": {"electrons_per_atom": 4.2, "centre_eV": -2.21, "lower_mark_eV": -6.1, "upper_mark_eV": -0.3}, "F 2p": {"electrons_per_atom": 5.6, "centre_eV": -4.47, "lower_mark_eV": -6.5, "upper_mark_eV": -3.1}}, "shares_within_0.3_eV_of_the_valence_band_top_percent": {"S 3p": 51, "N 2p": 20, "Sb 5s": 11, "Sb 5p": 6, "O 2p": 6, "F 2p": 5, "the rest": 2}, "shares_within_0.3_eV_of_the_conduction_band_bottom_percent": {"Sb 5p": 52, "C 2p": 16, "N 2p": 6, "S 3p": 5, "F 2p": 5, "O 2p": 3, "Sb 5s": 1, "the rest": 12}, "shares_of_the_highest_filled_state_percent": {"S 3p": 54, "N 2p": 21, "Sb 5s": 11, "Sb 5p": 5, "O 2p": 4, "F 2p": 4, "the rest": 1}, "shares_of_the_lowest_empty_state_percent": {"Sb 5p": 56, "C 2p": 14, "F 2p": 5, "N 2p": 5, "O 2p": 4, "S 3p": 3, "the rest": 12}}, "ground_state": {"method": "r²SCAN+rVV10", "program": "our DFT code", "energy_above_hull_meV_per_atom": 78, "magnetic_order": "none"}, "run_times": {"this_property": ["Our DFT code, r²SCAN+rVV10 single point with density of states (50 atoms, 36 k-points, 280-point k-mesh for the density of states): 5.2 min on 16 vCPUs (AMD EPYC)."]}}